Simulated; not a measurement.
{"formula": "Sc6VO12", "space_group": "R-3", "property": "orbital make-up of the electronic states", "method": {"name": "r²SCAN, with Löwdin's projections of the states", "program": "our DFT code", "known_error": "In our tests on 61 crystals, our DFT code and VASP agreed within 0.05 eV on a centre and 1 point on a share nine times in ten, but another choice of orbitals often changes a share by 10 to 60% of itself, and typically moves a centre by 0.1 eV, or by 0.3 for an early metal's d and 0.7 for a metal's p."}, "notes": ["Our DFT code projects the states on free atoms' orbitals, made orthogonal by Löwdin's method, and our own script averages over energy, so counts and shares are approximate.", "A shell's centre is the mean energy of the middle 80% of its filled states, over all its element's atoms, and its marks are the means around their 10% and 90% points. Its count includes its share of the bonds, so a formally empty shell has one too.", "What a shell has below the lowest energy that is counted, as in the 2s bands of N, O and F, is left out, so its count can be short.", "Energies are from the Fermi level, and states are counted down to −12 eV. A shell may have gaps between its marks, so its centre is a mean and needn't be a level. Weight in a distant band can pull a mark far out, and the centre too.", "Densities of states are of both spins, and are converged to about 5%, except beside narrow peaks and in dips. Those at the Fermi level are averaged over about 0.1 eV, so beside a steep edge they take in its tail.", "The rest of the states lies in shells that aren't named, such as most elements' outer s, or in no orbital, as between the atoms. Most metals' empty p shells aren't projected on, so their neighbours' counts and shares take in part of that weight.", "The d shell of Sc is wide enough to take in part of the neighbours' states, so its weight in the filled states and at the Fermi level can be too high.", "The remaining notes are on the crystal's structure and ground state.", "Without a U, r²SCAN can turn an insulating oxide or halide with moments into a metal.", "r²SCAN can give a metal moments that are too large, or that the real one lacks, and can choose the wrong order."], "structure": {"cell": {"a": 9.141, "c": 8.687}, "sites": [["Sc", "18f", 0.04, 0.2554, 0.6435], ["V", "3a", 0, 0, 0], ["O", "18f", 0.0281, 0.2186, 0.3966], ["O", "18f", 0.0325, 0.1872, 0.8836]], "relaxed_in": "r²SCAN", "starting_structure": "a calculated one from the Alexandria database"}, "values": {"filled_shells": {"Sc 3d": {"electrons_per_atom": 1.2, "centre_eV": -2.43, "lower_mark_eV": -3.9, "upper_mark_eV": -0.7}, "V 3d": {"electrons_per_atom": 2.8, "centre_eV": -3.59, "lower_mark_eV": -4.3, "upper_mark_eV": -1.7}, "O 2p": {"electrons_per_atom": 4.9, "centre_eV": -1.98, "lower_mark_eV": -3.8, "upper_mark_eV": -0.4}}, "states_at_the_fermi_level_per_eV_per_atom": 0.43, "mean_states_per_eV_per_atom_in_ranges_from_the_fermi_level": {"−1.5 to 0 eV": 0.91, "−0.3 to 0 eV": 0.84, "0 to 0.3 eV": 0.18, "0 to 1.5 eV": 0.036}, "shares_at_the_fermi_level_percent": {"O 2p": 94, "Sc 3d": 4, "V 3d": 1, "the rest": 2}, "states_at_the_fermi_level_per_eV_per_atom_of_its_element": {"Sc 3d": 0.048, "V 3d": 0.05, "O 2p": 0.64}}, "ground_state": {"method": "r²SCAN", "program": "our DFT code", "energy_above_hull_meV_per_atom": 100, "magnetic_order": "ferromagnetic"}, "notes_on_the_results": {"notes": ["Within 1.5 eV of the Fermi level the density of states, per eV and atom and averaged over about 0.1 eV, is highest (1.11) at −0.80 eV. Within 1.5 eV of the Fermi level it is lowest (0.000) at +1.30 eV.", "The remaining notes are on the crystal's structure and ground state.", "The ground state's Fermi level lies about 0.2 eV below a gap of about 2.1 eV, with 1 hole between them for every 19 atoms."]}, "run_times": {"this_property": ["Our DFT code, r²SCAN single point with density of states (19 atoms, 6×6×6 k-mesh, 11×11×11 k-mesh for the density of states, spin-polarised): 70 s on 16 vCPUs (AMD EPYC)."]}}